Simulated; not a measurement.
{"formula": "C7H14NNaO9P2", "space_group": "P-1", "property": "band gap under pressure", "method": {"name": "r²SCAN+rVV10, from cells of slightly less and more volume with the shape and atoms relaxed, at 0 K", "program": "dft", "known_error": "In our tests of r²SCAN on nine mostly stiff crystals without moments, the gap's dE/d ln V was on average 1.0 eV from the measured one and its dE/dP 7 meV per GPa, though a soft crystal's error per GPa can be many times that."}, "notes": ["Its molecules, chains or layers are only weakly bound to one another, so the modulus, and any slope per GPa, is rough.", "The remaining notes are on the crystal's structure and ground state.", "The gap in r²SCAN+rVV10 is typically 20 to 30% too narrow, by our tests."], "caution": "Some of these results are doubtful; see the notes after them.", "values": {"gap_slope_with_pressure_meV_per_GPa": 2.8, "gap_slope_with_log_volume_eV": -0.07, "least_direct_gap_slope_with_log_volume_eV": -0.27, "hydrostatic_bulk_modulus_GPa": 24.9}, "structure": {"cell": {"a": 7.467, "b": 7.878, "c": 10.613, "alpha": 92.6, "beta": 95.07, "gamma": 96.03}, "sites": [["Na", "2i", 0.1807, 0.0967, 0.4706], ["C", "2i", 0.2724, 0.5598, 0.0253], ["C", "2i", 0.3257, 0.769, 0.3204], ["C", "2i", 0.3649, 0.7012, 0.8483], ["C", "2i", 0.405, 0.6568, 0.1055], ["C", "2i", 0.4194, 0.6358, 0.2449], ["C", "2i", 0.4777, 0.2238, 0.9486], ["C", "2i", 0.502, 0.7995, 0.9222], ["P", "2i", 0.0787, 0.7579, 0.273], ["P", "2i", 0.3775, 0.7305, 0.4899], ["O", "2i", -0.0044, 0.869, 0.3643], ["O", "2i", 0.003, 0.257, 0.3412], ["O", "2i", 0.0054, 0.572, 0.251], ["O", "2i", 0.0695, 0.8344, 0.1359], ["O", "2i", 0.0852, 0.1602, 0.1163], ["O", "2i", 0.2591, 0.5602, 0.5153], ["O", "2i", 0.3177, 0.8753, 0.5688], ["O", "2i", 0.391, 0.9408, 0.2969], ["O", "2i", 0.4237, 0.2915, 0.4902], ["N", "2i", 0.2556, 0.5841, 0.9011], ["H", "2i", 0.0064, 0.1831, 0.0428], ["H", "2i", 0.0034, 0.3812, 0.3449], ["H", "2i", 0.0386, 0.2034, 0.1953], ["H", "2i", 0.0791, 0.9636, 0.1355], ["H", "2i", 0.1104, 0.7906, 0.6277], ["H", "2i", 0.1499, 0.5094, 0.8404], ["H", "2i", 0.1788, 0.4615, 0.0591], ["H", "2i", 0.324, 0.4544, 0.5056], ["H", "2i", 0.3398, 0.7117, 0.7472], ["H", "2i", 0.3611, 0.5079, 0.2656], ["H", "2i", 0.3689, 0.15, 0.8886], ["H", "2i", 0.4083, 0.1096, 0.1222], ["H", "2i", 0.4377, 0.3493, 0.7188], ["H", "2i", 0.5031, 0.9841, 0.3497]], "relaxed_in": "r²SCAN+rVV10", "starting_structure": "a measured one from the Crystallography Open Database"}, "ground_state": {"method": "r²SCAN+rVV10", "program": "dft", "energy_above_hull_meV_per_atom": 149, "band_gap_eV": 3.45, "magnetic_order": "none"}, "notes_on_the_results": {"notes": ["With 2% less and more volume (steps of 0.02 in ln V), and the shape and atoms relaxed, the pressure changes by +0.52 and −0.47 GPa, which is a bulk modulus of 24.9 GPa. Each 1% of volume changes a by 0.68%, b by 0.21% and c by 0.13%, and the angles too.", "The r²SCAN+rVV10 gap changes by +1 meV when squeezed and by −1 meV when stretched, so dE/d ln V is −0.07 eV and dE/dP is 2.8 meV per GPa.", "The least direct gap changes by +3 meV when squeezed and by −8 meV when stretched, so its dE/d ln V is −0.27 eV and its dE/dP is 10.8 meV per GPa. The two sides differ, so that slope is rough.", "A slope of under 1 eV in the volume is within the method's error, so even its sign is unsure.", "The remaining notes are on the crystal's structure and ground state.", "Its volume ends 6% smaller than in the measured structure from which it began. The calculation leaves out thermal and zero-point expansion."]}, "run_times": {"this_property": ["r²SCAN+rVV10 relaxation in a fixed cell, 11 runs (68 atoms, 72 k-points): from 32 s (1 step) to 2.7 min (9 steps) on 16 vCPUs (AMD EPYC), summing to 17 min.", "r²SCAN+rVV10 single point with band energies, 3 runs (68 atoms, 18 k-points, bands at 51 k-points): 16 to 32 s each on 16 vCPUs (AMD EPYC), summing to 72 s.", "Together these used 4.8 vCPU-hours."]}}